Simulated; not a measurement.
{"material": "amorphous Si₄₈B₃₀Al₁₄Sr₈ oxide", "family": "silicate glasses and oxynitrides", "design": {"base": "Si", "second": "Sr", "second_percent": 8, "third": "B", "third_percent": 30, "fourth": "Al", "fourth_percent": 14, "nitrogen": 0}, "nominal_atomic_percent": {"Al": 5.19, "B": 11.11, "O": 62.96, "Si": 17.78, "Sr": 2.96}, "method": "One cell of this glass, which learned potentials quenched from the melt and DFT then relaxed. One cell's values scatter about the glass's. Springs kept the hot anions from pairing. So fast a quench leaves more disorder than a real glass has, and the composition may really crystallise or unmix. VASP then calculated the cells in r²SCAN+rVV10 at one k-point, without spin. A cell counts as relaxed if no force is over 0.15 eV/Å. A learned potential proposes how the ions follow a strain or a field, and directions in which it slides are pinned. That can leave one cell's modulus a fifth too high. The moduli are Voigt's averages, an upper bound. Neighbours are counted within 1.32 times the cation's usual distance to its three nearest anions, and their means are over the cations. The mean bond length averages each kind of bond's median. The formation energy is from the elements' crystals and molecules, whose runs had their own cutoff and k-meshes, with no correction. The electrons' responses are plain r²SCAN's. The spectrum is of independent electrons on a finer mesh, with the empty bands raised by HSE06's shift. Tauc's line is fitted where α is 30,000 to 200,000 per cm, and no gap is given where it ends well below the cells' lowest transitions. The index is at 633 nm, from ε∞ in a finite field, with that spectrum's dispersion.", "check_against_measurements": {"summary": "Against measurements on dense films and bulk glasses of oxides and oxynitrides, this method's mean error, and its root-mean-square error in a change, were: density 1% low and 5% (45 cases); Young's modulus 18% low and 21% (29 cases); index 1% high and 3% (34 cases); dielectric constant κ 3% low and 37% (76 cases); Tauc gap 13% low and 23% (31 cases, and 1 with no value). Over amorphous materials of all sorts, they were 1% high and 2% for 50 bond lengths, and 1% high and 13% for 53 coordination numbers. No formation energy or thermal conductivity was compared.", "properties": {"density": {"bar": "met", "least_change_taken_as_resolved": "12%"}, "Young's modulus": {"bar": "missed, with an error in a change of 21% (23% among films), against a bar of 11% and 64% for predicting no change", "least_change_taken_as_resolved": "26%"}, "refractive index": {"bar": "missed, with an error in a change of 4.1% among films, against a bar of 3.5% and 19% for predicting no change", "least_change_taken_as_resolved": "7%"}, "dielectric constant κ": {"bar": "missed, with an error in a change of 37% (45% among films), against a bar of 15% and 90% for predicting no change", "least_change_taken_as_resolved": "57%"}, "Tauc gap": {"bar": "missed, with an error in a change of 23%, against a bar of 9% and 39% for predicting no change", "least_change_taken_as_resolved": "26%"}, "mean bond length": {"bar": "missed, with an error in a change of 2.7% among films, against a bar of 2% and 22% for predicting no change", "least_change_taken_as_resolved": "4%"}, "mean coordination number": {"bar": "missed, with an error in a change of 13% (15% among films), against a bar of 10% and 69% for predicting no change", "least_change_taken_as_resolved": "17%"}}}, "atoms_in_the_cell": {"Al": 5, "B": 11, "O": 63, "Si": 18, "Sr": 3}, "density_g_per_cm3": 2.379, "youngs_modulus_gpa": 47.49, "mean_coordination": 3.919, "mean_bond_length_angstrom": 1.715, "formation_energy_ev_per_atom": -2.86, "static_dielectric_constant": 5.114, "refractive_index": 1.504, "tauc_gap_ev": 6.902, "bulk_modulus_gpa": 27.843, "shear_modulus_gpa": 19.532, "electronic_dielectric_constant": 2.234, "hse06_gap_between_levels_at_gamma_ev": 5.095, "failures": [], "structure_from_the_learned_potential": {"cubic_cell_side_angstrom": 11.234, "positions_angstrom": {"Al": [[7.829, 8.512, 9.667], [9.409, 10.874, 9.871], [2.237, 6.722, 1.535], [10.027, 4.485, 7.108], [5.068, 9.714, 6.863]], "B": [[8.4, 6.837, 7.28], [2.944, 4.01, 4.598], [8.997, 8.626, 5.644], [5.52, 1.356, 10.377], [3.62, 0.494, 8.668], [3.912, 6.602, 11.13], [0.647, 2.056, 11.092], [3.531, 6.377, 4.155], [2.629, 8.271, 10.055], [5.046, 8.313, 10.005], [7.362, 10.709, 7.765]], "O": [[3.342, 2.705, 4.325], [2.748, 7.212, 3.382], [8.22, 10.208, 8.712], [1.787, 9.956, 3.824], [2.047, 4.158, 8.206], [11.214, 0.497, 5.448], [10.66, 2.782, 11.119], [6.562, 10.103, 3.356], [8.269, 5.346, 7.173], [8.665, 9.123, 4.451], [4.542, 0.595, 3.497], [3.473, 5.028, 3.858], [6.558, 4.618, 5.297], [2.449, 11.214, 9.285], [4.124, 10.946, 7.616], [5.952, 2.864, 3.53], [3.879, 6.035, 1.117], [10.44, 5.392, 10.603], [3.815, 8.929, 9.963], [1.464, 2.439, 10.027], [1.914, 8.465, 1.527], [9.663, 4.785, 1.72], [10.144, 3.102, 6.047], [11.096, 10.904, 9.645], [1.468, 8.771, 9.594], [8.599, 0.886, 10.718], [3.397, 1.879, 8.252], [2.058, 4.225, 5.588], [8.388, 3.997, 3.616], [5.501, 5.778, 7.338], [6.31, 2.123, 11.023], [1.003, 1.939, 7.326], [9.914, 9.309, 6.402], [6.796, 9.896, 6.87], [4.359, 6.828, 5.117], [7.807, 7.465, 0.026], [7.043, 0.837, 7.772], [10.184, 3.692, 8.609], [6.507, 3.325, 7.572], [7.033, 7.462, 2.961], [6.146, 8.955, 9.674], [0.158, 5.536, 6.856], [2.782, 6.296, 7.072], [0.908, 10.19, 7.381], [9.258, 9.267, 10.66], [4.726, 0.591, 9.823], [4.131, 9.369, 2.664], [10.214, 7.33, 1.163], [8.666, 9.314, 1.945], [7.62, 2.204, 5.486], [2.657, 6.992, 10.648], [0.946, 1.168, 0.764], [10.462, 2.38, 2.979], [8.354, 3.628, 10.445], [5.073, 6.979, 10.517], [5.188, 1.69, 5.827], [9.939, 0.627, 7.403], [8.307, 7.353, 8.467], [4.551, 9.916, 5.195], [4.572, 8.161, 7.398], [8.573, 7.39, 6.059], [0.937, 5.631, 1.461], [8.191, 2.561, 1.561]], "Si": [[8.001, 2.25, 0.002], [7.649, 8.889, 3.185], [6.671, 4.784, 6.892], [1.191, 10.288, 9.046], [9.364, 3.343, 2.451], [9.971, 3.897, 10.164], [6.565, 1.931, 6.706], [7.205, 3.395, 4.447], [2.578, 8.931, 2.913], [9.01, 8.299, 0.72], [1.962, 2.578, 8.534], [10.675, 5.78, 0.939], [10.812, 1.772, 6.557], [1.701, 5.094, 6.942], [5.004, 10.253, 3.695], [4.803, 1.987, 4.246], [10.753, 10.626, 6.652], [4.302, 6.761, 6.75]], "Sr": [[6.625, 5.863, 1.388], [11.224, 0.21, 2.613], [2.579, 0.23, 5.746]]}}, "structure_relaxed_by_dft": {"cubic_cell_side_angstrom": 11.232, "positions_angstrom": {"Al": [[7.835, 8.513, 9.665], [9.415, 10.859, 9.878], [2.237, 6.732, 1.529], [10.018, 4.491, 7.101], [5.076, 9.708, 6.863]], "B": [[8.393, 6.838, 7.281], [2.927, 4.014, 4.604], [8.988, 8.629, 5.641], [5.526, 1.357, 10.393], [3.624, 0.499, 8.65], [3.917, 6.604, 11.132], [0.653, 2.028, 11.082], [3.533, 6.386, 4.156], [2.619, 8.268, 10.056], [5.048, 8.314, 9.994], [7.369, 10.699, 7.767]], "O": [[3.33, 2.71, 4.328], [2.749, 7.22, 3.376], [8.227, 10.199, 8.72], [1.791, 9.953, 3.836], [2.03, 4.164, 8.204], [11.213, 0.497, 5.439], [10.669, 2.777, 11.106], [6.564, 10.122, 3.345], [8.271, 5.342, 7.168], [8.663, 9.137, 4.448], [4.529, 0.596, 3.503], [3.459, 5.037, 3.869], [6.561, 4.608, 5.299], [2.459, 11.201, 9.268], [4.153, 10.95, 7.612], [5.946, 2.863, 3.526], [3.891, 6.053, 1.131], [10.439, 5.388, 10.611], [3.811, 8.921, 9.964], [1.468, 2.417, 10.013], [1.916, 8.473, 1.519], [9.673, 4.77, 1.734], [10.125, 3.111, 6.038], [11.093, 10.907, 9.618], [1.46, 8.764, 9.582], [8.611, 0.878, 10.717], [3.38, 1.876, 8.21], [2.034, 4.224, 5.59], [8.391, 3.986, 3.622], [5.507, 5.786, 7.33], [6.33, 2.098, 11.054], [0.984, 1.944, 7.315], [9.918, 9.302, 6.397], [6.807, 9.877, 6.873], [4.365, 6.844, 5.113], [7.804, 7.471, 0.024], [7.044, 0.828, 7.77], [10.17, 3.698, 8.604], [6.502, 3.322, 7.575], [7.032, 7.477, 2.954], [6.15, 8.958, 9.669], [0.143, 5.554, 6.859], [2.787, 6.29, 7.06], [0.912, 10.19, 7.368], [9.273, 9.258, 10.662], [4.713, 0.632, 9.818], [4.134, 9.365, 2.663], [10.204, 7.317, 1.181], [8.664, 9.322, 1.939], [7.613, 2.189, 5.484], [2.651, 6.991, 10.662], [0.933, 1.124, 0.748], [10.492, 2.388, 3.015], [8.356, 3.624, 10.465], [5.076, 6.977, 10.51], [5.178, 1.696, 5.826], [9.918, 0.628, 7.385], [8.306, 7.345, 8.472], [4.564, 9.911, 5.197], [4.563, 8.165, 7.407], [8.55, 7.397, 6.058], [0.945, 5.632, 1.468], [8.227, 2.528, 1.581]], "Si": [[8.016, 2.239, 0.02], [7.65, 8.906, 3.181], [6.672, 4.781, 6.894], [1.194, 10.286, 9.031], [9.384, 3.334, 2.473], [9.971, 3.895, 10.162], [6.557, 1.925, 6.71], [7.202, 3.383, 4.445], [2.578, 8.932, 2.912], [9.01, 8.295, 0.726], [1.95, 2.581, 8.517], [10.677, 5.77, 0.95], [10.794, 1.776, 6.539], [1.687, 5.103, 6.94], [5.003, 10.255, 3.694], [4.791, 1.993, 4.246], [10.748, 10.625, 6.645], [4.304, 6.766, 6.748]], "Sr": [[6.595, 5.894, 1.373], [11.226, 0.211, 2.622], [2.589, 0.239, 5.755]]}}, "run_times": ["melt and quench on the learned potential PET-MAD-S 1.6 (with VASP's single points, to correct its pressure), 6 runs (97 to 100 atoms): 6,651 to 8,139 s each on 4 vCPUs (AMD EPYC).", "r²SCAN+rVV10 relaxation in VASP, 6 runs (97 to 100 atoms): 227 to 625 s each on 16 vCPUs (AMD EPYC, Intel Xeon).", "r²SCAN response to a field in VASP, 3 runs (97 to 100 atoms): 1,291 to 2,126 s each on 16 vCPUs (AMD EPYC).", "r²SCAN+rVV10 force constants in VASP, 3 runs (97 to 100 atoms): 475 to 581 s each on 16 vCPUs (AMD EPYC, Intel Xeon).", "r²SCAN+rVV10 elastic constants in VASP, 5 runs (97 to 100 atoms): 727 to 1,268 s each on 16 vCPUs (AMD EPYC, Intel Xeon).", "HSE06 levels in VASP, 3 runs (97 to 100 atoms): 131 to 215 s each on 16 vCPUs (AMD EPYC, Intel Xeon).", "r²SCAN optical spectrum in VASP, 3 runs (97 to 100 atoms): 390 to 940 s each on 16 vCPUs (AMD EPYC).", "r²SCAN response to a field in VASP (again, by damped steps, as the Born charges had missed their sum rule) (100 atoms): 1,884 s on 16 vCPUs (AMD EPYC)."]}